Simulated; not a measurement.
{"formula": "Tm2CdS4", "space_group": "Fd-3m", "property": "relaxed structure and ground state", "method": {"name": "BLYP", "program": "our DFT code", "in_general": "The crystal is relaxed with density functional theory in our DFT code, a plane-wave PAW code, using BLYP, a GGA functional, with spin. DFT starts from a learned potential's guess (PET-MAD or PET-OMat) where that lies near the starting structure, and from the starting structure too where the guess goes far. A few collinear magnetic orders are tried wherever a moment survives, and the relaxation keeps the starting symmetry unless such an order lowers it. All this is at 0 K, for perfectly ordered crystals, without zero-point energy, spin–orbit coupling, a Hubbard U or long-range dispersion forces.", "caveats": ["Tm's empty 4f level may really lie below the conduction band, and narrow the gap.", "Holding 4f in the core can leave false steps in formation energy against La and Lu, which keep it in the valence. We haven't measured them in BLYP. A frozen 4f shell overstates the lanthanides' contraction. In our r²SCAN tests against measured cells, insulators' volumes were typically 2% too large with Pr or Nd and 1 to 2% too small with Dy to Tm, against 0.5% too large with Y, La or Lu.", "Our PAW files hold the 4f electrons of Tm in the core, as those of a trivalent ion, so its 4f moments and levels are left out unless a method treats that shell by name."]}, "notes": ["Tm is calculated as trivalent, with its 4f electrons held in the core, so their moment and levels are left out. Its PAW file is pslibrary's, regenerated by Quantum ESPRESSO 7.5's atomic code with an added f projector that was set by agreement with VASP.", "Holding 4f in the core can leave false steps in formation energy against La and Lu, which keep it in the valence. We haven't measured them in BLYP. A frozen 4f shell overstates the lanthanides' contraction. In our r²SCAN tests against measured cells, insulators' volumes were typically 2% too large with Pr or Nd and 1 to 2% too small with Dy to Tm, against 0.5% too large with Y, La or Lu. Tm's empty 4f level may really lie below the conduction band, and narrow the gap."], "structure": {"origin_choice": 2, "cell": {"a": 11.353}, "sites": [["Tm", "16c", 0, 0, 0], ["Cd", "8b", 0.375, 0.375, 0.375], ["S", "32e", 0.2412, 0.2412, 0.2412]], "relaxed_in": "BLYP", "starting_structure": "a calculated one from the Materials Project", "before_relaxation": {"space_group": "Fd-3m", "origin_choice": 2, "cell": {"a": 11.115}, "sites": [["Tm", "16c", 0, 0, 0], ["Cd", "8b", 0.375, 0.375, 0.375], ["S", "32e", 0.242, 0.242, 0.242]]}}, "values": {"volume_Å3_per_atom": 26.13, "density_g_per_cm3": 5.25, "formation_energy_eV_per_atom": -1.781, "band_gap_eV": 1.19, "least_direct_gap_eV": 1.19, "magnetic_order_without_4f_moments": "none"}, "notes_on_the_results": {"notes": ["Relaxed Tm₂CdS₄: space group Fd-3m, 14 atoms in the primitive cell, 26.13 Å³ per atom, 5.25 g/cm³", "Neighbours: Tm has 6 S at 2.74 Å [TmS₆ octahedron, angles 86 to 94°]. Cd has 4 S at 2.63 Å [CdS₄ tetrahedron]. S has 1 Cd at 2.63 Å and 3 Tm at 2.74 Å.", "Formation energy: −1.781 eV per atom, from hcp Tm (space group P6_3/mmc), hcp Cd (space group P6_3/mmc) and orthorhombic S₈ (space group Fddd).", "Magnetism: no moments survive from a start with parallel spins. Tm's 4f moment is left out, since its 4f electrons are held in the core.", "Band gap (BLYP): 1.19 eV, direct, at Γ."]}, "run_times": {"this_calculation": ["The learned potential PET-OMat, first guess at the structure, which DFT may not use (14 atoms): 7 s on 4 vCPUs (AMD EPYC).", "Our DFT code, BLYP single point, 2 runs (14 atoms): 5 s (5×5×5 k-mesh) and 7 s (3×3×3 k-mesh, spin-polarised) on 4 vCPUs (AMD EPYC).", "Our DFT code, BLYP relaxation (14 atoms, 3×3×3 k-mesh, 8 steps): 24 s on 4 vCPUs (AMD EPYC).", "Our DFT code, BLYP single point with band energies, 2 runs (14 atoms, 3×3×3 k-mesh): 4 s (bands at 2 k-points) and 7 s (bands at 22 k-points) on 4 vCPUs (AMD EPYC).", "Together these used 3.6 vCPU-minutes."]}}